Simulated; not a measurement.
{"formula": "Ca5P8", "space_group": "C2/m", "property": "point defect", "of": {"defect": "As on P's site", "site": ["P", "4i", 0.2784, 0, 0.7422]}, "method": {"name": "HSE06 supercell at one k-point, with the atoms held where r²SCAN left them after a search in PBEsol, and corrected for its size", "program": "VASP 6.6.1, with our DFT code for the band gap and the permittivities, and pydefect 0.10.1 for the correction", "known_error": "This sort of defect wasn't checked systematically, but donors' levels deeper than 0.1 eV were 0.3 eV from measured ones on average, and anion vacancies' 0.5 eV."}, "notes": ["An electron that might trap itself beside it wasn't sought. Only the nearest neighbours are listed, so longer bonds may be left out.", "The remaining notes are on the crystal's structure and ground state.", "The gap in r²SCAN is typically 20 to 30% too narrow, by our tests."], "values": {"host_band_gap_eV": 1.88, "stable_charges": [0], "transition_levels": []}, "structure": {"cell": {"a": 6.911, "b": 11.901, "c": 7.487, "beta": 108.2}, "sites": [["Ca", "2a", 0, 0, 0], ["Ca", "4g", 0, 0.325, 0], ["Ca", "4h", 0, 0.1654, 0.5], ["P", "4i", 0.2784, 0, 0.7422], ["P", "4i", 0.4475, 0, 0.3366], ["P", "8j", 0.2315, 0.3476, 0.7401]], "relaxed_in": "r²SCAN", "starting_structure": "a calculated one from the Materials Project"}, "ground_state": {"method": "r²SCAN", "program": "our DFT code", "energy_above_hull_meV_per_atom": 0, "magnetic_order": "none"}, "notes_on_the_results": {"notes": ["Charges from +2 to −2 were calculated, in a supercell of 52 atoms whose images lie 10.9 Å apart. There, at one mean-value k-point, away from Γ, VASP relaxed 14 defect structures with PBEsol, and then, with r²SCAN, the best at each charge that the defect held. A relaxation stops, often at its first step in the second functional, once it is predicted to gain under 4 meV more in the first or 8 meV in the second, and that gain is counted. One that runs out of steps may have up to 50 meV left. The size correction (after Kumagai and Oba) uses a static permittivity of 13.9 to 18.7 by axis. Of three sites it is on the one that is lowest at a charge of 0, by 0.01 and 0.39 eV in PBEsol. Its other charges were started only there, and on another site its levels may differ.", "VASP then ran HSE06 on two of the defect's structures and on the perfect cell, with the atoms held. Those are the states that were stable in r²SCAN or might become so, and the hybrid hasn't tested any other charge. The valence-band top is the perfect cell's highest level, moved by r²SCAN's step from its k-point to the true top, and the gap of 1.9 eV is HSE06's by our DFT code.", "The defect is neutral at every Fermi level, with no level found in the gap. No positive state was found to be stable in the gap (though the crossing (+1/0) lies only 0.15 eV inside the valence band). No negative state was found to be stable in the gap.", "Counting from the valence-band top, the study from r²SCAN's energies, in the same gap, has no level in the gap.", "At a charge of 0, it has 1 P at 2.27 Å, where P had 1 P at 2.15 Å."]}, "run_times": {"this_property": ["Our DFT code, r²SCAN single point (13 atoms, 32 k-points): 10 s on 4 vCPUs (AMD EPYC).", "Our DFT code, HSE06 single point with band energies (13 atoms, 63 k-points, bands at 5 k-points): 3.4 min on 16 vCPUs (AMD EPYC).", "Our DFT code, r²SCAN single point with band energies (13 atoms, 63 k-points, bands at 4 k-points): 10 s on 4 vCPUs (AMD EPYC).", "Our DFT code, r²SCAN DFPT Γ-point phonons, permittivity and Born charges with their ground state (13 atoms, 84 k-points, further k-points of its own for the field's response): 61 s on 16 vCPUs (AMD EPYC).", "pydefect, finite-size charge corrections, 32 runs: 2 to 3 s each on 4 vCPUs, summing to 71 s.", "Its runs, timed or not, include those on the perfect crystal, and the semilocal search for the defect's structures."]}}